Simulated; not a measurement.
{"material": "monolayer phosphorene on Co(10-10)", "family": "contacts to monolayer semiconductors", "design": {"channel": "phosphorene", "contact": "Co", "face": "(10-10)"}, "method": "r²SCAN+rVV10 with PAW at 420 eV and 0.1 eV of Gaussian smearing relaxes one sheet on a slab at least 6.5 Å thick, from a structure that the learned potential PET-MAD has chosen and relaxed. A metal's values are the mean of two thicknesses. The free sheet's band edges are HSE06's, with spin–orbit shifts from r²SCAN in VASP.", "check_against_measurements": {"summary": "Against published spectra of 18 monolayers on clean conductors (such as those of Bruix et al.), hole barriers were 0.20 eV off (root mean square, and 0.64 at worst), and the change from one channel to another 0.13 eV off, while three monolayer transistors' electron barriers (Xing et al. and Liu et al.) were 0.16 to 0.63 eV under the calculated ones. The change from one contact to another is much less sure: in those spectra it was 0.23 eV off, no better than predicting no change (0.20), and in devices, mostly of thicker flakes that were calculated as one sheet, it was 0.34 eV off against 0.42, a gain that rests on one laboratory's series, with only 5 of 14 large calculated changes measured at half their size or more. One more measured contact gave no result, as its relaxation didn't settle. A later comparison, with one spectrum each of MoSSe, WSSe, PtTe₂, phosphorene, arsenene and PbI₂ (such as that of Sakano et al.), was worse: their hole barriers were 0.38 eV off (0.73 for phosphorene), and a change of channel 0.41 eV, against 0.73 for predicting none. Beyond those, only the dichalcogenides of Mo and W, PtSe₂, InSe and GaSe were compared. The other properties, the metallic compounds and most of the other contacts weren't.", "properties": {"electron barrier": {"bar": "missed, with an error of 0.23 eV in a change of contact in spectra, against 0.20 for predicting no change, though it met the bar in devices and, over all the spectra, for a change of channel", "least_change_taken_as_resolved": "0.45 eV"}, "hole barrier": {"bar": "missed, with an error of 0.23 eV in a change of contact in spectra, against 0.20 for predicting no change, though it met the bar in devices and, over all the spectra, for a change of channel", "least_change_taken_as_resolved": "0.45 eV"}}, "failed": {"a barrier's change between two contacts, against spectra": "an error in a change of 0.23 eV, against a bar of 0.40 and 0.20 for predicting no change, though it beat that against devices"}}, "no_result": "The electrons did not reach self-consistency.", "run_times": ["starting structure from the learned potential PET-MAD, 2 runs (116 to 138 atoms): 95 to 161 s each on 16 vCPUs (AMD EPYC, Intel Xeon).", "r²SCAN+rVV10 relaxation in our DFT code, 4 runs (116 to 138 atoms): 4,081 to 6,091 s each on 60 vCPUs (AMD EPYC).", "r²SCAN+rVV10 single point in our DFT code, 2 runs (116 to 138 atoms): 2,743 to 17,676 s each on 60 vCPUs (AMD EPYC, Intel Xeon).", "r²SCAN+rVV10 single points on the whole and its two parts in our DFT code (116 atoms): 10,309 s on 60 vCPUs (AMD EPYC).", "r²SCAN+rVV10 single points on the whole and its two parts in our DFT code, with no result: 19,708 s on 60 vCPUs (Intel Xeon)."]}